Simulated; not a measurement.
{"formula": "LiTlCl4", "space_group": "P-42c", "property": "refractive index and optical absorption", "method": {"name": "r²SCAN+rVV10 by independent particles, moved to HSE06's gap, without excitons, local fields, phonons or spin–orbit coupling", "program": "dft", "known_error": "In our tests on 54 crystals with direct gaps over 1.2 eV, it missed the refractive index measured below the gap by 3% on average, while Abbe numbers were about a quarter too high, and absorption near the edge was often only half the measured."}, "notes": ["The onsets share the error of HSE06's gap. In our tests on 150 semiconductors to which it gave 1 to 4 eV, HSE06 missed the measured gap by 0.3 eV on average, and was up to about 1 eV too narrow in ionic ones.", "The remaining notes are on the crystal's structure and ground state.", "The gap of a halide in r²SCAN+rVV10 is typically 25 to 35% too narrow, by our tests."], "values": {"refractive_index_at_long_wavelengths": 1.83, "electronic_permittivity": 3.35, "refractive_index_at_589_nm": 1.89, "refractive_index_at_589_nm_by_polarisation": {"across c": 1.89, "along c": 1.9}, "birefringence_at_long_wavelengths": 0.006, "birefringence_at_589_nm": 0.005, "abbe_number": 17, "onset_of_direct_absorption_at_1_per_μm_eV": 3.62, "onset_above_band_gap_eV": 0.01, "onset_of_direct_absorption_at_10_per_μm_eV": 4.03, "direct_absorption_at_589_nm_per_μm": 0, "efficiency_of_an_ideal_solar_cell_0.5_μm_thick_by_direct_absorption_percent": 0.8}, "structure": {"cell": {"a": 5.341, "c": 11.151}, "sites": [["Li", "2e", 0, 0, 0], ["Tl", "2b", 0.5, 0, 0.25], ["Cl", "8n", 0.2667, 0.2412, 0.6205]], "relaxed_in": "r²SCAN+rVV10", "starting_structure": "a calculated one from the Alexandria database"}, "ground_state": {"method": "r²SCAN+rVV10", "program": "dft", "energy_above_hull_meV_per_atom": 51, "magnetic_order": "none"}, "notes_on_the_results": {"notes": ["Every transition is moved up by 0.92 eV, which makes the least direct gap 3.61 eV, as in HSE06. That is also its band gap.", "The transition across r²SCAN+rVV10's least direct gap, at Γ, is allowed: its Kane energy 2|p|²/m is 1.89 eV, as a mean over polarisations (2.8 across c and 0.00 along c). That is summed over the 2 transitions within about 0.03 eV of the lowest. Another strong transition lies only 0.05 eV higher, and isn't counted.", "The polarisations' onsets lie close together: their spread, from where one reaches 1 per μm to where all do, is 0.05 eV.", "Up to 11 eV, the mean ε₂, smoothed by 0.1 eV, has peaks of 3.2 at 4.4 eV, 2.7 at 5.2 eV, 2.8 at 6.0 eV and 4.8 at 9.5 eV.", "The remaining notes are on the crystal's structure and ground state.", "Another structure of this formula, one from Alexandria in space group C2/m, lies 50 meV per atom below the crystal."]}, "run_times": {"this_property": ["HSE06 single point with band energies (12 atoms, 36 k-points, bands at 3 k-points): 18 s on 16 vCPUs (Intel Xeon).", "r²SCAN+rVV10 single point with independent-particle optics (12 atoms, 64 k-points, 102 bands, k·p interpolation between the k-points): 58 s on 4 vCPUs (Intel Xeon).", "r²SCAN+rVV10 single point with independent-particle optics (12 atoms, 64 k-points, 1 k-point for the optics, 26 empty bands): 32 s on 4 vCPUs (Intel Xeon).", "Together these used 11 vCPU-minutes."]}}